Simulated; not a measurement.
{"formula": "MoZn6", "space_group": "Fm-3m", "property": "Bader charges", "method": {"name": "r²SCAN, with Bader's analysis of the density", "program": "our DFT code", "known_error": "In our tests on over 100 crystals, our DFT code's and VASP's mean charges of an element differed by 0.01 e in the median, and by about 0.3 e at most, in perchlorates, where our DFT code's match a calculation with all the electrons."}, "notes": ["A Bader charge is not an oxidation state: in a salt it's usually smaller, and in an alloy it also counts how the atoms share the space.", "Our own script averages the atoms' charges, and gives any maximum of the density on a bond between two like atoms of a non-metal or metalloid to those atoms.", "Electrons between the atoms, as in an electride, count as an atom's unless the density has a maximum there."], "caution": "The crystal's structure or ground state is in some doubt; see the notes after the results.", "values": {"mean_charges_e": {"Mo": 0.1, "Zn": -0.02}, "mean_basin_volumes_Å3": {"Mo": 17.0, "Zn": 15.6}}, "structure": {"cell": {"a": 7.62}, "sites": [["Mo", "4a", 0, 0, 0], ["Zn", "24d", 0, 0.25, 0.25]], "relaxed_in": "r²SCAN", "starting_structure": "a calculated one from the Materials Project"}, "ground_state": {"method": "r²SCAN", "program": "our DFT code", "energy_above_hull_meV_per_atom": 4, "magnetic_order": "ferromagnetic"}, "notes_on_the_results": {"notes": ["The remaining notes are on the crystal's structure and ground state.", "DFT often gives a metal weak moments that the real one lacks, so this one's may not be real."]}, "run_times": {"this_property": ["Our DFT code, r²SCAN single point with Bader charges (7 atoms, 9×9×9 k-mesh, spin-polarised): 22 s on 4 vCPUs (AMD EPYC)."]}}